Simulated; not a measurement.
{"series": "Competing phases: rutile TiO₂ with n times 2 In for Ti and 1 Mo for Ti, in the lowest arrangement found, stress-free", "what_changes": "the share", "about": "These values are gathered from the members' own records, and the series may have further members that aren't given here. A pair of members is compared in the methods that have both. The methods disagree on it if two put it in opposite orders, each by more than any stated margin, and it's otherwise too close to tell if one is within that margin. Signs are counted likewise. A percentage is null where the mean size is within the margin. Agreement between methods doesn't show that they're right.", "quantities": [{"quantity": "the anatase phase's energy over the rutile one's, in meV per formula unit", "methods_and_checks": [{"for": ["n = 0"], "about": "DFT in VASP at 0 K, in small ordered cells, from structures that the learned potential PET-MAD proposed. Each functional has its own relaxations, but for HSE06, which is on the r²SCAN+rVV10 structures. Of the checks against measurements that bear on such cells, r²SCAN+rVV10 passed none and missed 1, as the members' records say. Every method here puts undoped anatase, brookite and α-PbO₂-type TiO₂ below rutile, though all three are measured to lie above it."}, {"for": ["n = 1 in 16 formula units, Ti₁₃In₂MoO₃₂", "n = 1 in 8 formula units, Ti₅In₂MoO₁₆"], "about": "DFT in VASP at 0 K, in small ordered cells, from structures that the learned potential PET-MAD proposed. Each functional has its own relaxations, but for HSE06, which is on the r²SCAN+rVV10 structures. Of the checks against measurements that bear on such cells, r²SCAN+rVV10 passed none and missed 1, as the members' records say. A doped cell is one arrangement in one shape of cell, either of which can decide the sign of a change. Every method here puts undoped anatase, brookite and α-PbO₂-type TiO₂ below rutile, though all three are measured to lie above it."}], "members": [{"member": "n = 0", "r²SCAN+rVV10": -4.3, "PBEsol": -62.8, "LDA": -34.6, "HSE06": -91.3}, {"member": "n = 1 in 16 formula units, Ti₁₃In₂MoO₃₂", "note": "As the cell repeats, its added In and Mo atoms form endless rows of sites under 4.7 Å apart. ", "r²SCAN+rVV10": 28.6, "PBEsol": -30.2, "LDA": -2.0, "HSE06": -63.2}, {"member": "n = 1 in 8 formula units, Ti₅In₂MoO₁₆", "note": "As the cell repeats, its added Mo and In atoms form endless rows of sites under 4.7 Å apart. The anatase cell ends in another form in r²SCAN+rVV10 than in PBEsol and the LDA, so their values are for different structures, in which some distances differ by about 2.3 Å or more, even at one volume. The anatase cell is partly rebuilt, since in r²SCAN+rVV10 its framework has 2 bonds that the ideal phase lacks. HSE06's energy for the anatase cell isn't for the form that r²SCAN+rVV10 kept, but for another of that functional's relaxed forms, which HSE06 puts 20 meV per formula unit lower.", "r²SCAN+rVV10": 66.9, "PBEsol": 8.6, "LDA": 26.3, "HSE06": -4.1}], "agreement": {"margin": 1.5, "all methods": {"on_each_member's_sign": {"agree": 1, "disagree": 2}, "on_each_pair's_order": {"agree": 3, "disagree": 0}}, "PBEsol against r²SCAN+rVV10": {"on_each_member's_sign": {"agree": 2, "disagree": 1}, "on_each_pair's_order": {"agree": 3, "disagree": 0}, "mean_difference": -58.5, "mean_absolute_difference_as_percent_of_the_mean_size": 176.0, "mean_absolute_difference_in_changes_between_members_as_percent_of_their_mean_size": 0.7}, "LDA against r²SCAN+rVV10": {"on_each_member's_sign": {"agree": 2, "disagree": 1}, "on_each_pair's_order": {"agree": 3, "disagree": 0}, "mean_difference": -33.8, "mean_absolute_difference_as_percent_of_the_mean_size": 101.7, "mean_absolute_difference_in_changes_between_members_as_percent_of_their_mean_size": 14.5}, "HSE06 against r²SCAN+rVV10": {"on_each_member's_sign": {"agree": 1, "disagree": 2}, "on_each_pair's_order": {"agree": 3, "disagree": 0}, "mean_difference": -83.3, "mean_absolute_difference_as_percent_of_the_mean_size": 250.3, "mean_absolute_difference_in_changes_between_members_as_percent_of_their_mean_size": 29.2}}}, {"quantity": "the α-PbO₂-type phase's energy over the rutile one's, in meV per formula unit", "methods_and_checks": [{"for": ["n = 0"], "about": "DFT in VASP at 0 K, in small ordered cells, from structures that the learned potential PET-MAD proposed. Each functional has its own relaxations, but for HSE06, which is on the r²SCAN+rVV10 structures. Of the checks against measurements that bear on such cells, r²SCAN+rVV10 passed none and missed 1, as the members' records say. Every method here puts undoped anatase, brookite and α-PbO₂-type TiO₂ below rutile, though all three are measured to lie above it."}, {"for": ["n = 1 in 16 formula units, Ti₁₃In₂MoO₃₂", "n = 1 in 8 formula units, Ti₅In₂MoO₁₆"], "about": "DFT in VASP at 0 K, in small ordered cells, from structures that the learned potential PET-MAD proposed. Each functional has its own relaxations, but for HSE06, which is on the r²SCAN+rVV10 structures. Of the checks against measurements that bear on such cells, r²SCAN+rVV10 passed none and missed 1, as the members' records say. A doped cell is one arrangement in one shape of cell, either of which can decide the sign of a change. Every method here puts undoped anatase, brookite and α-PbO₂-type TiO₂ below rutile, though all three are measured to lie above it."}], "members": [{"member": "n = 0", "r²SCAN+rVV10": -26.6, "PBEsol": -22.4, "LDA": -28.5, "HSE06": -6.2}, {"member": "n = 1 in 16 formula units, Ti₁₃In₂MoO₃₂", "note": "As the cell repeats, its added In and Mo atoms form endless rows of sites under 4.7 Å apart. ", "r²SCAN+rVV10": -49.9, "PBEsol": -40.5, "LDA": -49.0, "HSE06": -32.4}, {"member": "n = 1 in 8 formula units, Ti₅In₂MoO₁₆", "note": "As the cell repeats, its added Mo and In atoms form endless rows of sites under 4.7 Å apart.", "r²SCAN+rVV10": -70.2, "PBEsol": -60.0, "LDA": -79.1, "HSE06": -38.0}], "agreement": {"margin": 1.5, "all methods": {"on_each_member's_sign": {"agree": 3, "disagree": 0}, "on_each_pair's_order": {"agree": 3, "disagree": 0}}, "PBEsol against r²SCAN+rVV10": {"on_each_member's_sign": {"agree": 3, "disagree": 0}, "on_each_pair's_order": {"agree": 3, "disagree": 0}, "mean_difference": 7.93, "mean_absolute_difference_as_percent_of_the_mean_size": 16.2, "mean_absolute_difference_in_changes_between_members_as_percent_of_their_mean_size": 13.8}, "LDA against r²SCAN+rVV10": {"on_each_member's_sign": {"agree": 3, "disagree": 0}, "on_each_pair's_order": {"agree": 3, "disagree": 0}, "mean_difference": -3.3, "mean_absolute_difference_as_percent_of_the_mean_size": 8.0, "mean_absolute_difference_in_changes_between_members_as_percent_of_their_mean_size": 22.5}, "HSE06 against r²SCAN+rVV10": {"on_each_member's_sign": {"agree": 3, "disagree": 0}, "on_each_pair's_order": {"agree": 3, "disagree": 0}, "mean_difference": 23.4, "mean_absolute_difference_as_percent_of_the_mean_size": 47.8, "mean_absolute_difference_in_changes_between_members_as_percent_of_their_mean_size": 33.7}}}]}